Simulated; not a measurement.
{"title": "The resistivity that dilute Rh adds to Ag", "method": "Plane-wave PAW DFT in our DFT code, at 570 eV with a Fermi–Dirac smearing of 0.1 eV. In a small cell of 64 sites, r²SCAN relaxed each defect from one or more shaken starts with no symmetry, and the lowest end was searched for lower electronic and magnetic states in each functional but LAK, which is run without spin, and only where r²SCAN finds no moment. A moment that gains under 0.01 eV is dropped. That form, and up to two within 0.2 eV of it, were then relaxed with their symmetry held in a large cell of 216 sites at the crystal's own lattice, which chose between them. The resistivity is that of a lone defect in the infinite metal, to all orders in the large cell's self-consistent potential (on 4×4×4 k-points), and is averaged over its equivalent sites and orientations. One at.% is one defect for each 100 of the crystal's atoms. PBEsol, RPBE and LAK take the same structure, scaled to their own volume of the crystal. It's the cold, dilute limit, with no phonons, clusters or Kondo effect, and with no spin–orbit coupling unless that is named.", "our tests": "In our r²SCAN tests on about ten symmetric defects in six good metals, a denser mesh or a smearing of 0.04 eV changed the resistivity by at most 2%, and a cell of half the size by at most 4% (or 5% for one very weak scatterer). On 28 impurities' places, about twice as many fresh starts of the same kinds found nothing lower by more than about 0.01 eV, but other kinds of start often did. The functionals' spread is no bound on the error. Where H, B, C, N, O, F, P, S, Cl or Ar stands for a host atom, it was also searched from farther off that site. That found a lower form or pair at about one site in five, as their records say. Other guests had that search only in a few roomy hosts. About 600 of the searched sites also had a wider search in VASP, which led to a still lower form or pair at about 4% of them, so some of the rest probably have one too.", "lab check": "This method passed its lab check on elemental metals. The main method differed from the measured residual resistivities of 67 solutes and vacancies, in 12 elemental metals, by 30% on average, where our limit for passing is 35%. The 6 vacancies were off by a factor of 1.6 on average (5 too high), and the 12 solutes in cobalt by a factor of 1.6 on average (11 too low). The worst was a magnetic solute, too low by a factor of 4.9 in r²SCAN, but within a quarter in three other functionals. The main method differed from 6 less certain values, among them Ru's only two, by a factor of 2.3 on average. We found no measurement for Rh, Ir or a compound.", "host": {"formula": "Ag", "structure": "fcc", "space group": "Fm-3m (225)", "a, b and c in r²SCAN, Å": [4.105, 4.105, 4.105]}, "defects": [{"defect": "Rh on the Ag site", "the added resistivity in the dilute limit, in µΩ·cm per at.%, as a mean over directions": {"r²SCAN": 2.69, "PBEsol": 2.87, "RPBE": 2.78, "LAK": 2.42}, "the methods' range, as % of their mean": 17, "that resistivity from the small cell, in r²SCAN": {"relaxed": 2.5, "with the host's atoms left on their sites": 2.58}, "the relaxed defect, in r²SCAN": {"nearest atoms' distances from it, Å (and those of their sites in the perfect crystal)": ["12 Ag at 2.87 (2.90)"], "largest move of a host atom, Å": 0.04, "swelling of the crystal at a fixed number of sites, Å³, from the stress": -4.5, "Bader charge, e": -0.24}, "search": {"starts": 1}}], "series": ["The resistivity of Rh in place of an atom in conductors for wiring", "The resistivity of foreign atoms on the Ag site of Ag"], "structures, in r²SCAN": {"crystal": {"primitive vectors, Å": [[0.0, 2.0523, 2.0523], [2.0523, 0.0, 2.0523], [2.0523, 2.0523, 0.0]], "atoms, Å": ["Ag 0 0 0"], "supercell, in primitive vectors": [[6, 0, 0], [0, 6, 0], [0, 0, 6]]}, "Rh on the Ag site": {"place in the crystal, Å": [0.0, 0.0, 0.0], "nearest atoms, from there": ["Rh 0 0 0", "Ag 2.027 2.027 0", "Ag -2.027 -2.027 0", "Ag 2.027 0 2.027", "Ag 0 -2.027 2.027", "Ag -2.027 0 -2.027", "Ag 0 2.027 -2.027", "Ag 0 2.027 2.027", "Ag -2.027 0 2.027", "Ag -2.027 2.027 0", "Ag 0 -2.027 -2.027", "Ag 2.027 0 -2.027", "Ag 2.027 -2.027 0", "Ag 0 0 4.11", "Ag 0 4.11 0", "Ag -4.11 0 0", "Ag 4.11 0 0", "Ag 0 -4.11 0", "Ag 0 0 -4.11"]}}, "run_times": ["r²SCAN relaxation of the perfect crystal in our DFT code (1 atoms): 7 s on 8 vCPUs (AMD EPYC).", "r²SCAN relaxations from several starts, without symmetry, in our DFT code (64 atoms): 911 s on 16 vCPUs (Intel Xeon 6975P-C).", "r²SCAN search for lower electronic states in our DFT code (64 atoms): 724 s on 16 vCPUs (AMD EPYC 9755).", "PBEsol stresses of the perfect crystal, for its volume, in our DFT code (1 atoms): 8 s on 8 vCPUs (AMD EPYC).", "PBEsol search for lower electronic states in our DFT code (64 atoms): 256 s on 16 vCPUs (AMD EPYC 9755).", "RPBE stresses of the perfect crystal, for its volume, in our DFT code (1 atoms): 8 s on 8 vCPUs (AMD EPYC).", "RPBE search for lower electronic states in our DFT code (64 atoms): 156 s on 16 vCPUs (AMD EPYC).", "r²SCAN relaxation in our DFT code (216 atoms): 273 s on 16 vCPUs (AMD EPYC 9755).", "r²SCAN residual resistivity in our DFT code, in which at least one calculation stopped for want of memory: 727 s on 16 vCPUs (Intel Xeon 6975P-C).", "r²SCAN residual resistivity in our DFT code (216 atoms): 25 s on one H100.", "PBEsol residual resistivity in our DFT code, in which at least one calculation stopped for want of memory: 602 s on 16 vCPUs (AMD EPYC 9755).", "PBEsol residual resistivity in our DFT code (216 atoms): 26 s on one H100.", "RPBE residual resistivity in our DFT code, in which at least one calculation stopped for want of memory: 568 s on 16 vCPUs (AMD EPYC 9755).", "RPBE residual resistivity in our DFT code (216 atoms): 22 s on one H100.", "LAK stresses of the perfect crystal, for its volume, in our DFT code (1 atoms): 7 s on 8 vCPUs (AMD EPYC).", "LAK residual resistivity in our DFT code, in which at least one calculation stopped for want of memory: 321 s on 16 vCPUs (Intel Xeon 6975P-C).", "LAK residual resistivity in our DFT code (216 atoms): 34 s on one H100.", "r²SCAN residual resistivity in our DFT code, 2 runs (64 atoms): 57 to 63 s each on 16 vCPUs (AMD EPYC, Intel Xeon).", "r²SCAN single point on the perfect supercell in our DFT code, 2 runs (64 to 216 atoms): 25 to 53 s each on 16 vCPUs (AMD EPYC, Intel Xeon).", "PBEsol single point on the perfect supercell in our DFT code (216 atoms): 50 s on 16 vCPUs (AMD EPYC).", "RPBE single point on the perfect supercell in our DFT code (216 atoms): 50 s on 16 vCPUs (AMD EPYC).", "r²SCAN stresses of the perfect crystal, for its volume, in our DFT code (1 atoms): 6 s on 8 vCPUs (AMD EPYC)."]}